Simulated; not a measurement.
{"material": "amorphous Al₁O₁.₂₉N₀.₁₄ on GaN", "family": "amorphous insulators on GaN and silicon carbide", "design": {"channel": "GaN", "host": "Al", "guest": null, "share": 0.4, "nitrogen": 0.1}, "what": "one periodic stack of amorphous Al₁O₁.₂₉N₀.₁₄ and GaN(0001), with two interfaces", "formula": "Al55Ga120H18N129O78", "method": "Quenched from the melt with the learned potential PET-MAD, and partly relaxed in r²SCAN with the channel's inner planes held. The barriers use this stack's line-up, HSE06 edges for the channel, and dielectric-dependent PBE0 edges for the vibrating glass. The channel is two mirrored halves, whose backs are capped with hydrogen and face each other across a gap.", "check_against_measurements": {"summary": "Barriers for holes were compared with 18 photoemission values from three groups, mostly of simple oxides on GaN. A change of insulator within one group's values was 0.63 eV off, against 1.03 eV for predicting no change, but among the metal oxides alone it was hardly better than predicting no change. Barriers for electrons failed the same check (1.6 eV off, no better than no change), and oxynitrides, the interface's own dipole and the other properties are unchecked.", "properties": {"barrier for holes": {"bar": "missed, with an error in a change of 0.63 eV, where 0.5 was allowed and predicting no change gives 1.03", "least_change_taken_as_resolved": "0.65 eV"}}, "failed": {"barrier for electrons": "an error in a change of 1.63 eV, against a bar of 0.50 and 1.60 for predicting no change"}}, "known_limit": "Against 12 measured cases on GaN and SiC, ten of this method's conduction edges were within about 0.8 eV, as often high as low. MgO's was about 3 eV too low, and that of an oxide of Al and Ti 1.5 eV too high. So a change in the barrier for electrons between insulators was no better than predicting none.", "caveats": ["By our own rule, a cell is partly crystallised if its cations' strongest Bragg peak is over half a perfect crystal's. Glassy ones have 0.15 to 0.4 of it, and some lie between.", "The hybrid's gaps of these glasses can miss those of real films by about 2 eV either way. Silica's is 9.9 eV against a measured 8.9 (Afanas'ev and Stesmans, 2000), and MgO's barriers on GaN are 2.3 eV for holes and 0.1 for electrons, against a measured 1.2 and 2.8 (Supardan and colleagues, 2019)."], "against_photoemission": "This very pair wasn't compared. In the check's Al₂O₃ on GaN, the insulator's conduction edge over the channel's valence edge is 0.13 eV above the median of 3 series of measurements (whose values span 0.8 eV), and the barrier for holes is within 0.1 eV of the median of 2 series of measurements (whose values span 0.8 eV). Nitrogen moves the valence edge, and this design may miss by another amount.", "quench_ps": 13.8, "partly_crystallised": false, "strongest_bragg_peak_of_the_cations": 0.163, "barriers_ev": {"electrons": 3.181, "holes": 0.145}, "r2scan_gap_at_one_k_point_ev": 0.711, "largest_force_left_ev_angstrom": 0.086, "structure_from_learned_potential": {"lattice_angstrom": [[9.567, 5.524, 0.0], [-9.567, 5.524, 0.0], [0.0, 0.0, 46.693]], "sites_fractional": [["Ga", 0.0044, 0.5076, 0.6036], ["Ga", 0.1617, 0.8326, 0.6013], ["Ga", 0.0014, 0.006, 0.5991], ["Ga", 0.1699, 0.338, 0.6004], ["Ga", 0.3398, 0.6666, 0.6021], ["Ga", 0.3315, 0.166, 0.6016], ["Ga", 0.4978, 0.4976, 0.6012], ["Ga", 0.6741, 0.8345, 0.6001], ["Ga", 0.5026, 0.9982, 0.5985], ["Ga", 0.6669, 0.3342, 0.5966], ["Ga", 0.8301, 0.6616, 0.5979], ["Ga", 0.835, 0.1708, 0.5979], ["N", 0.1734, 0.6716, 0.5887], ["N", 0.333, 0.9988, 0.5887], ["N", 0.1694, 0.17, 0.5864], ["N", 0.3364, 0.5025, 0.5868], ["N", 0.5042, 0.8323, 0.5872], ["N", 0.496, 0.3315, 0.5867], ["N", 0.6641, 0.6643, 0.5869], ["N", 0.8336, 0.003, 0.586], ["N", 0.6654, 0.1658, 0.5854], ["N", 0.8377, 0.4988, 0.5856], ["N", 0.9968, 0.8339, 0.5869], ["N", 0.003, 0.3396, 0.587], ["Ga", 0.1675, 0.6668, 0.5461], ["Ga", 0.3327, 1.0, 0.5456], ["Ga", 0.1674, 0.1676, 0.545], ["Ga", 0.3337, 0.5004, 0.5452], ["Ga", 0.5, 0.8322, 0.5451], ["Ga", 0.4984, 0.3331, 0.5449], ["Ga", 0.6656, 0.6659, 0.5449], ["Ga", 0.8333, 0.0002, 0.5445], ["Ga", 0.6666, 0.1663, 0.544], ["Ga", 0.8353, 0.4999, 0.5444], ["Ga", 0.0, 0.8337, 0.5449], ["Ga", 0.0012, 0.3353, 0.5453], ["N", 0.0, 0.5, 0.5316], ["N", 0.1667, 0.8333, 0.5316], ["N", 0.0, 0.0, 0.5316], ["N", 0.1667, 0.3333, 0.5316], ["N", 0.3333, 0.6667, 0.5316], ["N", 0.3333, 0.1667, 0.5316], ["N", 0.5, 0.5, 0.5316], ["N", 0.6667, 0.8333, 0.5316], ["N", 0.5, 0.0, 0.5316], ["N", 0.6667, 0.3333, 0.5316], ["N", 0.8333, 0.6667, 0.5316], ["N", 0.8333, 0.1667, 0.5316], ["Ga", 0.0, 0.5, 0.4896], ["Ga", 0.1667, 0.8333, 0.4896], ["Ga", 0.0, 0.0, 0.4896], ["Ga", 0.1667, 0.3333, 0.4896], ["Ga", 0.3333, 0.6667, 0.4896], ["Ga", 0.3333, 0.1667, 0.4896], ["Ga", 0.5, 0.5, 0.4896], ["Ga", 0.6667, 0.8333, 0.4896], ["Ga", 0.5, 0.0, 0.4896], ["Ga", 0.6667, 0.3333, 0.4896], ["Ga", 0.8333, 0.6667, 0.4896], ["Ga", 0.8333, 0.1667, 0.4896], ["N", 0.1667, 0.6667, 0.4759], ["N", 0.3333, 1.0, 0.4759], ["N", 0.1667, 0.1667, 0.4759], ["N", 0.3333, 0.5, 0.4759], ["N", 0.5, 0.8333, 0.4759], ["N", 0.5, 0.3333, 0.4759], ["N", 0.6667, 0.6667, 0.4759], ["N", 0.8333, 1.0, 0.4759], ["N", 0.6667, 0.1667, 0.4759], ["N", 0.8333, 0.5, 0.4759], ["N", 0.0, 0.8333, 0.4759], ["N", 1.0, 0.3333, 0.4759], ["Ga", 0.1667, 0.6667, 0.434], ["Ga", 0.3333, 1.0, 0.434], ["Ga", 0.1667, 0.1667, 0.434], ["Ga", 0.3333, 0.5, 0.434], ["Ga", 0.5, 0.8333, 0.434], ["Ga", 0.5, 0.3333, 0.434], ["Ga", 0.6667, 0.6667, 0.434], ["Ga", 0.8333, 1.0, 0.434], ["Ga", 0.6667, 0.1667, 0.434], ["Ga", 0.8333, 0.5, 0.434], ["Ga", 0.0, 0.8333, 0.434], ["Ga", 1.0, 0.3333, 0.434], ["N", 0.0, 0.5, 0.4203], ["N", 0.1667, 0.8333, 0.4203], ["N", 0.0, 0.0, 0.4203], ["N", 0.1667, 0.3333, 0.4203], ["N", 0.3333, 0.6667, 0.4203], ["N", 0.3333, 0.1667, 0.4203], ["N", 0.5, 0.5, 0.4203], ["N", 0.6667, 0.8333, 0.4203], ["N", 0.5, 0.0, 0.4203], ["N", 0.6667, 0.3333, 0.4203], ["N", 0.8333, 0.6667, 0.4203], ["N", 0.8333, 0.1667, 0.4203], ["Ga", 0.0, 0.5, 0.3784], ["Ga", 0.1667, 0.8333, 0.3784], ["Ga", 0.0, 0.0, 0.3784], ["Ga", 0.1667, 0.3333, 0.3784], ["Ga", 0.3333, 0.6667, 0.3784], ["Ga", 0.3333, 0.1667, 0.3784], ["Ga", 0.5, 0.5, 0.3784], ["Ga", 0.6667, 0.8333, 0.3784], ["Ga", 0.5, 0.0, 0.3784], ["Ga", 0.6667, 0.3333, 0.3784], ["Ga", 0.8333, 0.6667, 0.3784], ["Ga", 0.8333, 0.1667, 0.3784], ["N", 0.1667, 0.6667, 0.3647], ["N", 0.3333, 1.0, 0.3647], ["N", 0.1667, 0.1667, 0.3647], ["N", 0.3333, 0.5, 0.3647], ["N", 0.5, 0.8333, 0.3647], ["N", 0.5, 0.3333, 0.3647], ["N", 0.6667, 0.6667, 0.3647], ["N", 0.8333, 1.0, 0.3647], ["N", 0.6667, 0.1667, 0.3647], ["N", 0.8333, 0.5, 0.3647], ["N", 0.0, 0.8333, 0.3647], ["N", 1.0, 0.3333, 0.3647], ["H", 0.3333, 1.0, 0.3429], ["H", 0.1667, 0.1667, 0.3429], ["H", 0.3333, 0.5, 0.3429], ["H", 0.5, 0.8333, 0.3429], ["H", 0.6667, 0.6667, 0.3429], ["H", 0.6667, 0.1667, 0.3429], ["H", 0.8333, 0.5, 0.3429], ["H", 0.0, 0.8333, 0.3429], ["H", 1.0, 0.3333, 0.3429], ["Ga", 0.0064, 0.5038, 0.9977], ["Ga", 0.1782, 0.838, 0.9995], ["Ga", 0.0005, 0.9932, 0.9974], ["Ga", 0.1668, 0.3348, 0.0015], ["Ga", 0.3373, 0.6683, 0.0027], ["Ga", 0.3406, 0.1651, 0.0001], ["Ga", 0.5064, 0.499, 0.0067], ["Ga", 0.6735, 0.8347, 0.0012], ["Ga", 0.5083, 0.0001, 0.9989], ["Ga", 0.6753, 0.3277, 0.9967], ["Ga", 0.8471, 0.6687, 0.0], ["Ga", 0.8401, 0.1665, 0.0011], ["N", 0.1699, 0.6654, 0.0144], ["N", 0.3441, 0.0025, 0.0147], ["N", 0.1689, 0.1651, 0.0112], ["N", 0.338, 0.4983, 0.0143], ["N", 0.506, 0.8325, 0.0142], ["N", 0.5092, 0.3336, 0.013], ["N", 0.6753, 0.6663, 0.0132], ["N", 0.8396, 0.9984, 0.0142], ["N", 0.6717, 0.1635, 0.0142], ["N", 0.838, 0.4986, 0.012], ["N", 0.0081, 0.8366, 0.0141], ["N", 0.0021, 0.3377, 0.0144], ["Ga", 0.1656, 0.6663, 0.0558], ["Ga", 0.3345, 0.9994, 0.0557], ["Ga", 0.1662, 0.165, 0.0548], ["Ga", 0.3326, 0.4997, 0.0568], ["Ga", 0.5011, 0.8346, 0.0559], ["Ga", 0.5017, 0.3313, 0.0559], ["Ga", 0.6697, 0.6683, 0.0563], ["Ga", 0.835, 0.0004, 0.0557], ["Ga", 0.6668, 0.1659, 0.0554], ["Ga", 0.8341, 0.4991, 0.0546], ["Ga", 0.0018, 0.8348, 0.0555], ["Ga", 0.9993, 0.3347, 0.0559], ["N", 0.0, 0.5, 0.0693], ["N", 0.1667, 0.8333, 0.0693], ["N", 0.0, 0.0, 0.0693], ["N", 0.1667, 0.3333, 0.0693], ["N", 0.3333, 0.6667, 0.0693], ["N", 0.3333, 0.1667, 0.0693], ["N", 0.5, 0.5, 0.0693], ["N", 0.6667, 0.8333, 0.0693], ["N", 0.5, 0.0, 0.0693], ["N", 0.6667, 0.3333, 0.0693], ["N", 0.8333, 0.6667, 0.0693], ["N", 0.8333, 0.1667, 0.0693], ["Ga", 0.0, 0.5, 0.1112], ["Ga", 0.1667, 0.8333, 0.1112], ["Ga", 0.0, 0.0, 0.1112], ["Ga", 0.1667, 0.3333, 0.1112], ["Ga", 0.3333, 0.6667, 0.1112], ["Ga", 0.3333, 0.1667, 0.1112], ["Ga", 0.5, 0.5, 0.1112], ["Ga", 0.6667, 0.8333, 0.1112], ["Ga", 0.5, 0.0, 0.1112], ["Ga", 0.6667, 0.3333, 0.1112], ["Ga", 0.8333, 0.6667, 0.1112], ["Ga", 0.8333, 0.1667, 0.1112], ["N", 0.1667, 0.6667, 0.125], ["N", 0.3333, 1.0, 0.125], ["N", 0.1667, 0.1667, 0.125], ["N", 0.3333, 0.5, 0.125], ["N", 0.5, 0.8333, 0.125], ["N", 0.5, 0.3333, 0.125], ["N", 0.6667, 0.6667, 0.125], ["N", 0.8333, 1.0, 0.125], ["N", 0.6667, 0.1667, 0.125], ["N", 0.8333, 0.5, 0.125], ["N", 0.0, 0.8333, 0.125], ["N", 1.0, 0.3333, 0.125], ["Ga", 0.1667, 0.6667, 0.1669], ["Ga", 0.3333, 1.0, 0.1669], ["Ga", 0.1667, 0.1667, 0.1669], ["Ga", 0.3333, 0.5, 0.1669], ["Ga", 0.5, 0.8333, 0.1669], ["Ga", 0.5, 0.3333, 0.1669], ["Ga", 0.6667, 0.6667, 0.1669], ["Ga", 0.8333, 1.0, 0.1669], ["Ga", 0.6667, 0.1667, 0.1669], ["Ga", 0.8333, 0.5, 0.1669], ["Ga", 0.0, 0.8333, 0.1669], ["Ga", 1.0, 0.3333, 0.1669], ["N", 0.0, 0.5, 0.1806], ["N", 0.1667, 0.8333, 0.1806], ["N", 0.0, 0.0, 0.1806], ["N", 0.1667, 0.3333, 0.1806], ["N", 0.3333, 0.6667, 0.1806], ["N", 0.3333, 0.1667, 0.1806], ["N", 0.5, 0.5, 0.1806], ["N", 0.6667, 0.8333, 0.1806], ["N", 0.5, 0.0, 0.1806], ["N", 0.6667, 0.3333, 0.1806], ["N", 0.8333, 0.6667, 0.1806], ["N", 0.8333, 0.1667, 0.1806], ["Ga", 0.0, 0.5, 0.2225], ["Ga", 0.1667, 0.8333, 0.2225], ["Ga", 0.0, 0.0, 0.2225], ["Ga", 0.1667, 0.3333, 0.2225], ["Ga", 0.3333, 0.6667, 0.2225], ["Ga", 0.3333, 0.1667, 0.2225], ["Ga", 0.5, 0.5, 0.2225], ["Ga", 0.6667, 0.8333, 0.2225], ["Ga", 0.5, 0.0, 0.2225], ["Ga", 0.6667, 0.3333, 0.2225], ["Ga", 0.8333, 0.6667, 0.2225], ["Ga", 0.8333, 0.1667, 0.2225], ["N", 0.1667, 0.6667, 0.2362], ["N", 0.3333, 1.0, 0.2362], ["N", 0.1667, 0.1667, 0.2362], ["N", 0.3333, 0.5, 0.2362], ["N", 0.5, 0.8333, 0.2362], ["N", 0.5, 0.3333, 0.2362], ["N", 0.6667, 0.6667, 0.2362], ["N", 0.8333, 1.0, 0.2362], ["N", 0.6667, 0.1667, 0.2362], ["N", 0.8333, 0.5, 0.2362], ["N", 0.0, 0.8333, 0.2362], ["N", 1.0, 0.3333, 0.2362], ["H", 0.3333, 1.0, 0.258], ["H", 0.1667, 0.1667, 0.258], ["H", 0.3333, 0.5, 0.258], ["H", 0.5, 0.8333, 0.258], ["H", 0.6667, 0.6667, 0.258], ["H", 0.6667, 0.1667, 0.258], ["H", 0.8333, 0.5, 0.258], ["H", 0.0, 0.8333, 0.258], ["H", 1.0, 0.3333, 0.258], ["O", 0.2044, 0.8636, 0.8636], ["Al", 0.5452, 0.0294, 0.8049], ["N", 0.9365, 0.2798, 0.7835], ["Al", 0.3537, 0.9962, 0.9473], ["Al", 0.2057, 0.9768, 0.6633], ["O", 0.758, 0.6544, 0.7337], ["O", 0.2478, 0.5072, 0.9128], ["Al", 0.6643, 0.1783, 0.6504], ["O", 0.5598, 0.533, 0.7658], ["O", 0.719, 0.64, 0.8119], ["O", 0.9949, 0.2278, 0.9111], ["O", 0.9527, 0.5103, 0.8789], ["Al", 0.6226, 0.5342, 0.8993], ["N", 0.9651, 0.6631, 0.8351], ["O", 0.2418, 0.5581, 0.689], ["Al", 0.9633, 0.6748, 0.6581], ["Al", 0.9259, 0.134, 0.7612], ["Al", 0.9967, 0.3401, 0.6509], ["Al", 0.3887, 0.6233, 0.8881], ["O", 0.9654, 0.0088, 0.7694], ["O", 0.0601, 0.8421, 0.7332], ["Al", 0.0656, 0.5344, 0.6831], ["Al", 0.8759, 0.1637, 0.7066], ["O", 0.9434, 0.7632, 0.7841], ["O", 0.6941, 0.8477, 0.6406], ["O", 0.2314, 0.3463, 0.8681], ["Al", 0.6999, 0.1535, 0.9461], ["O", 0.4972, 0.4749, 0.6416], ["Al", 0.3125, 0.1235, 0.8056], ["Al", 0.4145, 0.4706, 0.7888], ["Al", 0.1233, 0.4372, 0.779], ["Al", 0.1483, 0.383, 0.7116], ["O", 0.7147, 0.118, 0.9099], ["Al", 0.4705, 0.0074, 0.7003], ["O", 0.638, 0.3128, 0.6362], ["O", 0.4157, 0.8623, 0.8197], ["O", 0.4895, 0.9903, 0.8734], ["Al", 0.4288, 0.7153, 0.8267], ["O", 0.9962, 0.0354, 0.6379], ["O", 0.7749, 0.0894, 0.738], ["O", 0.4787, 0.5817, 0.6926], ["Al", 0.5903, 0.9524, 0.8932], ["Al", 0.5638, 0.5693, 0.7277], ["Al", 0.6587, 0.3344, 0.7108], ["Al", 0.8597, 0.1388, 0.8862], ["Al", 0.7497, 0.9373, 0.8408], ["Al", 0.0457, 0.0783, 0.85], ["O", 0.3807, 0.1606, 0.9623], ["O", 0.2085, 0.9696, 0.7878], ["O", 0.5084, 0.3835, 0.9181], ["O", 0.8165, 0.3536, 0.8264], ["Al", 0.8108, 0.8021, 0.9439], ["O", 0.2842, 0.1338, 0.6412], ["Al", 0.0418, 0.7119, 0.9437], ["Al", 0.3579, 0.5025, 0.6625], ["N", 0.5194, 0.9861, 0.957], ["Al", 0.9086, 0.7232, 0.7121], ["N", 0.1706, 0.3481, 0.641], ["N", 0.1968, 0.8491, 0.9604], ["N", 0.9832, 0.3429, 0.6907], ["O", 0.4962, 0.8627, 0.6889], ["O", 0.6151, 0.1701, 0.6863], ["O", 0.0506, 0.5544, 0.9569], ["O", 0.7387, 0.9554, 0.8785], ["Al", 0.4311, 0.7622, 0.7627], ["Al", 0.654, 0.4706, 0.653], ["Al", 0.1896, 0.521, 0.947], ["O", 0.2282, 0.3865, 0.7991], ["O", 0.3993, 0.2712, 0.7819], ["O", 0.3136, 0.7676, 0.7315], ["O", 0.116, 0.5876, 0.7868], ["N", 0.0105, 0.5186, 0.6442], ["Al", 0.1589, 0.1861, 0.6562], ["O", 0.4842, 0.0975, 0.7329], ["Al", 0.8333, 0.4838, 0.8513], ["O", 0.6623, 0.8124, 0.961], ["O", 0.5149, 0.5792, 0.8788], ["Al", 0.4024, 0.6923, 0.7079], ["Al", 0.0684, 0.9322, 0.7665], ["O", 0.1164, 0.8277, 0.6409], ["Al", 0.1683, 0.9444, 0.8936], ["O", 0.8872, 0.7057, 0.961], ["O", 0.2062, 0.2293, 0.9286], ["O", 0.5438, 0.001, 0.6383], ["Al", 0.176, 0.3254, 0.9017], ["Al", 0.5999, 0.5901, 0.8434], ["Al", 0.5397, 0.8441, 0.6535], ["O", 0.2049, 0.1595, 0.8289], ["O", 0.7477, 0.3065, 0.7386], ["O", 0.4858, 0.7859, 0.9109], ["O", 0.1999, 0.4577, 0.7447], ["O", 0.432, 0.0888, 0.8237], ["O", 0.6042, 0.7623, 0.8366], ["Al", 0.3662, 0.2304, 0.9282], ["Al", 0.1583, 0.1494, 0.7135], ["O", 0.0623, 0.7649, 0.9071], ["Al", 0.1841, 0.8036, 0.7172], ["O", 0.5071, 0.7019, 0.7371], ["O", 0.6369, 0.189, 0.7843], ["O", 0.4104, 0.6458, 0.7911], ["O", 0.8892, 0.7878, 0.6779], ["Al", 0.0595, 0.6866, 0.8707], ["O", 0.4484, 0.4603, 0.8258], ["O", 0.8299, 0.2091, 0.6374], ["O", 0.0779, 0.0232, 0.8823], ["O", 0.2361, 0.3053, 0.6911], ["O", 0.9609, 0.9878, 0.9566], ["O", 0.8324, 0.5115, 0.7788], ["O", 0.8305, 0.0299, 0.6833], ["O", 0.3235, 0.6499, 0.8569], ["O", 0.1321, 0.3529, 0.9632], ["O", 0.806, 0.6139, 0.6363], ["O", 0.7276, 0.4702, 0.6854], ["Al", 0.8582, 0.9196, 0.6625], ["O", 0.7374, 0.6926, 0.9158], ["O", 0.1168, 0.0458, 0.6828], ["O", 0.695, 0.5164, 0.8643], ["O", 0.2944, 0.9387, 0.6899], ["O", 0.2427, 0.1121, 0.7381], ["O", 0.852, 0.1561, 0.9616], ["O", 0.3203, 0.0557, 0.9139], ["O", 0.9021, 0.9181, 0.8339], ["Al", 0.9963, 0.6318, 0.7973], ["Al", 0.8918, 0.7667, 0.821], ["Al", 0.4163, 0.217, 0.7473], ["N", 0.9397, 0.1673, 0.8504], ["O", 0.3502, 0.6588, 0.9627], ["Al", 0.6336, 0.1092, 0.7514], ["Al", 0.504, 0.8097, 0.9482], ["Al", 0.7448, 0.611, 0.7743], ["Al", 0.0198, 0.1735, 0.9453], ["Al", 0.8, 0.3406, 0.7781], ["O", 0.6998, 0.299, 0.9599], ["O", 0.5202, 0.3613, 0.7236], ["O", 0.0327, 0.1919, 0.7268], ["O", 0.7067, 0.0473, 0.8196], ["Al", 0.8641, 0.2225, 0.8222], ["N", 0.0333, 0.6685, 0.6954], ["Al", 0.2685, 0.3427, 0.8334], ["O", 0.4026, 0.6744, 0.6408], ["O", 0.5323, 0.9412, 0.7698], ["Al", 0.369, 0.9413, 0.8473]]}, "structure_after_r2scan": {"lattice_angstrom": [[9.567, 5.524, 0.0], [-9.567, 5.524, 0.0], [0.0, 0.0, 46.693]], "sites_fractional": [["Ga", 0.999, 0.5061, 0.6042], ["Ga", 0.1563, 0.8307, 0.602], ["Ga", 0.9963, 0.0042, 0.5998], ["Ga", 0.1645, 0.3363, 0.6009], ["Ga", 0.335, 0.665, 0.6023], ["Ga", 0.3267, 0.1645, 0.6023], ["Ga", 0.4927, 0.4961, 0.6017], ["Ga", 0.6688, 0.833, 0.6005], ["Ga", 0.4984, 0.9969, 0.5989], ["Ga", 0.6624, 0.332, 0.5973], ["Ga", 0.8245, 0.6592, 0.5986], ["Ga", 0.8299, 0.1692, 0.5986], ["N", 0.169, 0.6704, 0.5888], ["N", 0.3282, 0.9972, 0.589], ["N", 0.165, 0.1681, 0.5867], ["N", 0.3318, 0.5006, 0.5869], ["N", 0.4999, 0.831, 0.5871], ["N", 0.4919, 0.3301, 0.5869], ["N", 0.6595, 0.6631, 0.5871], ["N", 0.829, 0.0015, 0.5863], ["N", 0.6611, 0.1644, 0.5854], ["N", 0.8326, 0.4972, 0.5858], ["N", 0.9918, 0.8321, 0.5872], ["N", 0.998, 0.3377, 0.5871], ["Ga", 0.1671, 0.6668, 0.5464], ["Ga", 0.3321, 0.9998, 0.5459], ["Ga", 0.1669, 0.1676, 0.5453], ["Ga", 0.3333, 0.5002, 0.5455], ["Ga", 0.4998, 0.8322, 0.5453], ["Ga", 0.4979, 0.3329, 0.5452], ["Ga", 0.6652, 0.6659, 0.5452], ["Ga", 0.8327, 0.0001, 0.5448], ["Ga", 0.6663, 0.1664, 0.5442], ["Ga", 0.8346, 0.4996, 0.5448], ["Ga", 0.9991, 0.8334, 0.5453], ["Ga", 0.0005, 0.3351, 0.5456], ["N", 0.0, 0.5, 0.5316], ["N", 0.1667, 0.8333, 0.5316], ["N", 0.0, 0.0, 0.5316], ["N", 0.1667, 0.3333, 0.5316], ["N", 0.3333, 0.6667, 0.5316], ["N", 0.3333, 0.1667, 0.5316], ["N", 0.5, 0.5, 0.5316], ["N", 0.6667, 0.8333, 0.5316], ["N", 0.5, 0.0, 0.5316], ["N", 0.6667, 0.3333, 0.5316], ["N", 0.8333, 0.6667, 0.5316], ["N", 0.8333, 0.1667, 0.5316], ["Ga", 0.0, 0.5, 0.4896], ["Ga", 0.1667, 0.8333, 0.4896], ["Ga", 0.0, 0.0, 0.4896], ["Ga", 0.1667, 0.3333, 0.4896], ["Ga", 0.3333, 0.6667, 0.4896], ["Ga", 0.3333, 0.1667, 0.4896], ["Ga", 0.5, 0.5, 0.4896], ["Ga", 0.6667, 0.8333, 0.4896], ["Ga", 0.5, 0.0, 0.4896], ["Ga", 0.6667, 0.3333, 0.4896], ["Ga", 0.8333, 0.6667, 0.4896], ["Ga", 0.8333, 0.1667, 0.4896], ["N", 0.1667, 0.6667, 0.4759], ["N", 0.3333, 1.0, 0.4759], ["N", 0.1667, 0.1667, 0.4759], ["N", 0.3333, 0.5, 0.4759], ["N", 0.5, 0.8333, 0.4759], ["N", 0.5, 0.3333, 0.4759], ["N", 0.6667, 0.6667, 0.4759], ["N", 0.8333, 1.0, 0.4759], ["N", 0.6667, 0.1667, 0.4759], ["N", 0.8333, 0.5, 0.4759], ["N", 0.0, 0.8333, 0.4759], ["N", 1.0, 0.3333, 0.4759], ["Ga", 0.1667, 0.6667, 0.434], ["Ga", 0.3333, 1.0, 0.434], ["Ga", 0.1667, 0.1667, 0.434], ["Ga", 0.3333, 0.5, 0.434], ["Ga", 0.5, 0.8333, 0.434], ["Ga", 0.5, 0.3333, 0.434], ["Ga", 0.6667, 0.6667, 0.434], ["Ga", 0.8333, 1.0, 0.434], ["Ga", 0.6667, 0.1667, 0.434], ["Ga", 0.8333, 0.5, 0.434], ["Ga", 0.0, 0.8333, 0.434], ["Ga", 1.0, 0.3333, 0.434], ["N", 0.0, 0.5, 0.4203], ["N", 0.1667, 0.8333, 0.4203], ["N", 0.0, 0.0, 0.4203], ["N", 0.1667, 0.3333, 0.4203], ["N", 0.3333, 0.6667, 0.4203], ["N", 0.3333, 0.1667, 0.4203], ["N", 0.5, 0.5, 0.4203], ["N", 0.6667, 0.8333, 0.4203], ["N", 0.5, 0.0, 0.4203], ["N", 0.6667, 0.3333, 0.4203], ["N", 0.8333, 0.6667, 0.4203], ["N", 0.8333, 0.1667, 0.4203], ["Ga", 0.0, 0.5, 0.3784], ["Ga", 0.1667, 0.8333, 0.3784], ["Ga", 0.0, 0.0, 0.3784], ["Ga", 0.1667, 0.3333, 0.3784], ["Ga", 0.3333, 0.6667, 0.3784], ["Ga", 0.3333, 0.1667, 0.3784], ["Ga", 0.5, 0.5, 0.3784], ["Ga", 0.6667, 0.8333, 0.3784], ["Ga", 0.5, 0.0, 0.3784], ["Ga", 0.6667, 0.3333, 0.3784], ["Ga", 0.8333, 0.6667, 0.3784], ["Ga", 0.8333, 0.1667, 0.3784], ["N", 0.1667, 0.6667, 0.3647], ["N", 0.3333, 1.0, 0.3647], ["N", 0.1667, 0.1667, 0.3647], ["N", 0.3333, 0.5, 0.3647], ["N", 0.5, 0.8333, 0.3647], ["N", 0.5, 0.3333, 0.3647], ["N", 0.6667, 0.6667, 0.3647], ["N", 0.8333, 1.0, 0.3647], ["N", 0.6667, 0.1667, 0.3647], ["N", 0.8333, 0.5, 0.3647], ["N", 0.0, 0.8333, 0.3647], ["N", 1.0, 0.3333, 0.3647], ["H", 0.3333, 1.0, 0.3429], ["H", 0.1667, 0.1667, 0.3429], ["H", 0.3333, 0.5, 0.3429], ["H", 0.5, 0.8333, 0.3429], ["H", 0.6667, 0.6667, 0.3429], ["H", 0.6667, 0.1667, 0.3429], ["H", 0.8333, 0.5, 0.3429], ["H", 0.0, 0.8333, 0.3429], ["H", 1.0, 0.3333, 0.3429], ["Ga", 0.0034, 0.5043, 0.9977], ["Ga", 0.1757, 0.8384, 0.9992], ["Ga", 0.9975, 0.9931, 0.9974], ["Ga", 0.1637, 0.3352, 0.0014], ["Ga", 0.3349, 0.6687, 0.0025], ["Ga", 0.3382, 0.1659, 0.9999], ["Ga", 0.5044, 0.5004, 0.0065], ["Ga", 0.6702, 0.8356, 0.0009], ["Ga", 0.5045, 1.0, 0.9986], ["Ga", 0.6725, 0.3279, 0.9968], ["Ga", 0.8444, 0.6693, 0.0001], ["Ga", 0.8366, 0.167, 0.0011], ["N", 0.168, 0.666, 0.0145], ["N", 0.3414, 0.0035, 0.0147], ["N", 0.1665, 0.1656, 0.0114], ["N", 0.3357, 0.4987, 0.0143], ["N", 0.5035, 0.8329, 0.0143], ["N", 0.507, 0.3346, 0.0131], ["N", 0.6733, 0.6678, 0.0134], ["N", 0.837, 0.9987, 0.0142], ["N", 0.6687, 0.1634, 0.0144], ["N", 0.8356, 0.4992, 0.0123], ["N", 0.006, 0.8371, 0.0143], ["N", 0.9989, 0.3378, 0.0147], ["Ga", 0.1655, 0.6665, 0.0556], ["Ga", 0.3344, 0.9995, 0.0555], ["Ga", 0.1658, 0.1652, 0.0545], ["Ga", 0.3322, 0.4998, 0.0566], ["Ga", 0.5008, 0.8347, 0.0558], ["Ga", 0.5015, 0.3314, 0.0556], ["Ga", 0.6696, 0.6687, 0.0561], ["Ga", 0.8346, 0.0004, 0.0555], ["Ga", 0.6663, 0.1657, 0.0553], ["Ga", 0.8338, 0.4991, 0.0545], ["Ga", 0.0017, 0.835, 0.0553], ["Ga", 0.9986, 0.3345, 0.0558], ["N", 0.0, 0.5, 0.0693], ["N", 0.1667, 0.8333, 0.0693], ["N", 0.0, 0.0, 0.0693], ["N", 0.1667, 0.3333, 0.0693], ["N", 0.3333, 0.6667, 0.0693], ["N", 0.3333, 0.1667, 0.0693], ["N", 0.5, 0.5, 0.0693], ["N", 0.6667, 0.8333, 0.0693], ["N", 0.5, 0.0, 0.0693], ["N", 0.6667, 0.3333, 0.0693], ["N", 0.8333, 0.6667, 0.0693], ["N", 0.8333, 0.1667, 0.0693], ["Ga", 0.0, 0.5, 0.1112], ["Ga", 0.1667, 0.8333, 0.1112], ["Ga", 0.0, 0.0, 0.1112], ["Ga", 0.1667, 0.3333, 0.1112], ["Ga", 0.3333, 0.6667, 0.1112], ["Ga", 0.3333, 0.1667, 0.1112], ["Ga", 0.5, 0.5, 0.1112], ["Ga", 0.6667, 0.8333, 0.1112], ["Ga", 0.5, 0.0, 0.1112], ["Ga", 0.6667, 0.3333, 0.1112], ["Ga", 0.8333, 0.6667, 0.1112], ["Ga", 0.8333, 0.1667, 0.1112], ["N", 0.1667, 0.6667, 0.125], ["N", 0.3333, 1.0, 0.125], ["N", 0.1667, 0.1667, 0.125], ["N", 0.3333, 0.5, 0.125], ["N", 0.5, 0.8333, 0.125], ["N", 0.5, 0.3333, 0.125], ["N", 0.6667, 0.6667, 0.125], ["N", 0.8333, 1.0, 0.125], ["N", 0.6667, 0.1667, 0.125], ["N", 0.8333, 0.5, 0.125], ["N", 0.0, 0.8333, 0.125], ["N", 1.0, 0.3333, 0.125], ["Ga", 0.1667, 0.6667, 0.1669], ["Ga", 0.3333, 1.0, 0.1669], ["Ga", 0.1667, 0.1667, 0.1669], ["Ga", 0.3333, 0.5, 0.1669], ["Ga", 0.5, 0.8333, 0.1669], ["Ga", 0.5, 0.3333, 0.1669], ["Ga", 0.6667, 0.6667, 0.1669], ["Ga", 0.8333, 1.0, 0.1669], ["Ga", 0.6667, 0.1667, 0.1669], ["Ga", 0.8333, 0.5, 0.1669], ["Ga", 0.0, 0.8333, 0.1669], ["Ga", 1.0, 0.3333, 0.1669], ["N", 0.0, 0.5, 0.1806], ["N", 0.1667, 0.8333, 0.1806], ["N", 0.0, 0.0, 0.1806], ["N", 0.1667, 0.3333, 0.1806], ["N", 0.3333, 0.6667, 0.1806], ["N", 0.3333, 0.1667, 0.1806], ["N", 0.5, 0.5, 0.1806], ["N", 0.6667, 0.8333, 0.1806], ["N", 0.5, 0.0, 0.1806], ["N", 0.6667, 0.3333, 0.1806], ["N", 0.8333, 0.6667, 0.1806], ["N", 0.8333, 0.1667, 0.1806], ["Ga", 0.0, 0.5, 0.2225], ["Ga", 0.1667, 0.8333, 0.2225], ["Ga", 0.0, 0.0, 0.2225], ["Ga", 0.1667, 0.3333, 0.2225], ["Ga", 0.3333, 0.6667, 0.2225], ["Ga", 0.3333, 0.1667, 0.2225], ["Ga", 0.5, 0.5, 0.2225], ["Ga", 0.6667, 0.8333, 0.2225], ["Ga", 0.5, 0.0, 0.2225], ["Ga", 0.6667, 0.3333, 0.2225], ["Ga", 0.8333, 0.6667, 0.2225], ["Ga", 0.8333, 0.1667, 0.2225], ["N", 0.1667, 0.6667, 0.2362], ["N", 0.3333, 1.0, 0.2362], ["N", 0.1667, 0.1667, 0.2362], ["N", 0.3333, 0.5, 0.2362], ["N", 0.5, 0.8333, 0.2362], ["N", 0.5, 0.3333, 0.2362], ["N", 0.6667, 0.6667, 0.2362], ["N", 0.8333, 1.0, 0.2362], ["N", 0.6667, 0.1667, 0.2362], ["N", 0.8333, 0.5, 0.2362], ["N", 0.0, 0.8333, 0.2362], ["N", 1.0, 0.3333, 0.2362], ["H", 0.3333, 1.0, 0.258], ["H", 0.1667, 0.1667, 0.258], ["H", 0.3333, 0.5, 0.258], ["H", 0.5, 0.8333, 0.258], ["H", 0.6667, 0.6667, 0.258], ["H", 0.6667, 0.1667, 0.258], ["H", 0.8333, 0.5, 0.258], ["H", 0.0, 0.8333, 0.258], ["H", 1.0, 0.3333, 0.258], ["O", 0.1941, 0.8696, 0.8637], ["Al", 0.5365, 0.0345, 0.8058], ["N", 0.9245, 0.2809, 0.7837], ["Al", 0.3471, 0.9974, 0.9467], ["Al", 0.1945, 0.9751, 0.664], ["O", 0.7443, 0.6542, 0.7338], ["O", 0.2283, 0.5013, 0.9132], ["Al", 0.656, 0.1749, 0.6517], ["O", 0.5457, 0.5347, 0.7664], ["O", 0.7075, 0.644, 0.8122], ["O", 0.9809, 0.2227, 0.9116], ["O", 0.9443, 0.5166, 0.879], ["Al", 0.6156, 0.5371, 0.8986], ["N", 0.956, 0.6682, 0.835], ["O", 0.2289, 0.5566, 0.6894], ["Al", 0.9515, 0.6752, 0.6589], ["Al", 0.912, 0.1347, 0.7617], ["Al", 0.988, 0.3397, 0.6515], ["Al", 0.3542, 0.5829, 0.884], ["O", 0.9538, 0.0113, 0.7697], ["O", 0.0485, 0.8426, 0.734], ["Al", 0.0529, 0.5335, 0.6836], ["Al", 0.8618, 0.1629, 0.707], ["O", 0.9304, 0.7654, 0.784], ["O", 0.6852, 0.8452, 0.6409], ["O", 0.2521, 0.3841, 0.8708], ["Al", 0.6925, 0.1521, 0.9458], ["O", 0.487, 0.4711, 0.6419], ["Al", 0.3005, 0.13, 0.8075], ["Al", 0.3978, 0.4681, 0.789], ["Al", 0.1099, 0.4393, 0.7791], ["Al", 0.1349, 0.3808, 0.7122], ["O", 0.7051, 0.1141, 0.91], ["Al", 0.4568, 0.0027, 0.7017], ["O", 0.6288, 0.3079, 0.6366], ["O", 0.4087, 0.8696, 0.8211], ["O", 0.4778, 0.9934, 0.875], ["Al", 0.4112, 0.7157, 0.8261], ["O", 0.9869, 0.0351, 0.6382], ["O", 0.7608, 0.0889, 0.7383], ["O", 0.4656, 0.5797, 0.6929], ["Al", 0.5778, 0.9465, 0.8927], ["Al", 0.5506, 0.5699, 0.7285], ["Al", 0.6417, 0.3307, 0.712], ["Al", 0.8491, 0.141, 0.8856], ["Al", 0.7276, 0.9284, 0.8394], ["Al", 0.0297, 0.0777, 0.8498], ["O", 0.3745, 0.1627, 0.962], ["O", 0.1927, 0.9754, 0.7902], ["O", 0.4993, 0.3874, 0.918], ["O", 0.8101, 0.3586, 0.8259], ["Al", 0.8044, 0.8011, 0.9438], ["O", 0.2743, 0.1312, 0.6416], ["Al", 0.0357, 0.714, 0.9433], ["Al", 0.3451, 0.4996, 0.6632], ["N", 0.5125, 0.9856, 0.9572], ["Al", 0.8968, 0.7241, 0.7129], ["N", 0.1628, 0.3478, 0.6413], ["N", 0.1905, 0.8512, 0.9603], ["N", 0.9707, 0.3422, 0.6911], ["O", 0.4832, 0.8597, 0.6889], ["O", 0.6018, 0.1642, 0.6872], ["O", 0.0444, 0.5563, 0.9575], ["O", 0.7295, 0.9602, 0.8765], ["Al", 0.4219, 0.7663, 0.7628], ["Al", 0.6423, 0.4651, 0.6535], ["Al", 0.1821, 0.5212, 0.9473], ["O", 0.212, 0.3902, 0.8005], ["O", 0.3817, 0.2736, 0.7826], ["O", 0.3035, 0.7704, 0.7316], ["O", 0.0998, 0.5892, 0.7853], ["N", 0.0017, 0.5175, 0.6445], ["Al", 0.1507, 0.1859, 0.6571], ["O", 0.4699, 0.0979, 0.7336], ["Al", 0.8255, 0.4882, 0.8512], ["O", 0.6558, 0.8106, 0.961], ["O", 0.513, 0.588, 0.8786], ["Al", 0.389, 0.6898, 0.7083], ["Al", 0.0578, 0.9361, 0.7672], ["O", 0.1061, 0.8268, 0.6412], ["Al", 0.157, 0.9491, 0.8935], ["O", 0.8818, 0.707, 0.9614], ["O", 0.1962, 0.2294, 0.9286], ["O", 0.5378, 0.9988, 0.6384], ["Al", 0.1589, 0.3193, 0.9014], ["Al", 0.5882, 0.5897, 0.8431], ["Al", 0.5305, 0.8416, 0.6541], ["O", 0.1955, 0.1688, 0.8313], ["O", 0.7327, 0.3061, 0.7395], ["O", 0.4772, 0.7847, 0.9106], ["O", 0.191, 0.4554, 0.7451], ["O", 0.4222, 0.0961, 0.825], ["O", 0.5851, 0.7593, 0.8355], ["Al", 0.3576, 0.2327, 0.9278], ["Al", 0.1434, 0.1466, 0.7143], ["O", 0.0527, 0.7705, 0.9072], ["Al", 0.1704, 0.802, 0.7178], ["O", 0.4965, 0.7044, 0.7371], ["O", 0.6223, 0.1919, 0.7851], ["O", 0.3937, 0.6474, 0.7907], ["O", 0.8777, 0.7875, 0.6782], ["Al", 0.0497, 0.6919, 0.8702], ["O", 0.4338, 0.4619, 0.826], ["O", 0.8216, 0.2088, 0.6376], ["O", 0.0685, 0.0313, 0.8825], ["O", 0.2225, 0.3027, 0.6915], ["O", 0.9545, 0.9873, 0.957], ["O", 0.8164, 0.5124, 0.7793], ["O", 0.8176, 0.0308, 0.6831], ["O", 0.3028, 0.6434, 0.8553], ["O", 0.124, 0.3527, 0.9638], ["O", 0.7949, 0.609, 0.6368], ["O", 0.7111, 0.4625, 0.686], ["Al", 0.8486, 0.9204, 0.6631], ["O", 0.7345, 0.6921, 0.9158], ["O", 0.1061, 0.0447, 0.6833], ["O", 0.6842, 0.5156, 0.8638], ["O", 0.2819, 0.9368, 0.6905], ["O", 0.2274, 0.1103, 0.7392], ["O", 0.8443, 0.1543, 0.9619], ["O", 0.3099, 0.0585, 0.9139], ["O", 0.887, 0.9213, 0.8337], ["Al", 0.982, 0.6337, 0.797], ["Al", 0.8807, 0.7701, 0.8209], ["Al", 0.4011, 0.2165, 0.7484], ["N", 0.9495, 0.1906, 0.8517], ["O", 0.3443, 0.6575, 0.9628], ["Al", 0.6223, 0.1137, 0.7522], ["Al", 0.4965, 0.8073, 0.9471], ["Al", 0.7313, 0.6133, 0.7747], ["Al", 0.0111, 0.172, 0.9455], ["Al", 0.7875, 0.343, 0.7804], ["O", 0.6946, 0.298, 0.9602], ["O", 0.5042, 0.3595, 0.7245], ["O", 0.0186, 0.1909, 0.7269], ["O", 0.7013, 0.054, 0.8204], ["Al", 0.8617, 0.2293, 0.823], ["N", 0.0197, 0.6673, 0.6959], ["Al", 0.2527, 0.3503, 0.8349], ["O", 0.3935, 0.6727, 0.6408], ["O", 0.5225, 0.9445, 0.7706], ["Al", 0.3608, 0.949, 0.8484]]}, "definitions": "The barrier for holes is the channel's valence edge less the insulator's, and that for electrons is the insulator's conduction edge less the channel's. By our own rule, the glass's valence edge passes over one filled level for every 20 anions, which in oxides usually puts it 0.2 to 0.7 eV under the highest, and with nitrogen can put it further. Its conduction edge passes over up to as many empty levels that are spread over fewer than ten atoms.", "run_times": ["r²SCAN and HSE06 on the channel's crystal (4 atoms): 11 s on 16 vCPUs (Intel Xeon).", "melt, quench and vibrations of the glass with PET-MAD, 6 runs (124 atoms): 1,336 to 3,092 s each on 4 vCPUs (AMD EPYC, Intel Xeon).", "r²SCAN relaxation of the glass in the DFT code, 6 runs (124 atoms): 96 to 401 s each on 16 vCPUs (AMD EPYC, Intel Xeon).", "levels of the glass in the DFT code, once with HSE06 and twice with dielectric-dependent PBE0, 6 runs (124 atoms): 102 to 258 s each on 16 vCPUs (AMD EPYC, Intel Xeon).", "melt and quench of the insulator on the channel with PET-MAD, 10 runs (310 atoms): 730 to 1,900 s each on 16 vCPUs (AMD EPYC, Intel Xeon).", "r²SCAN relaxation of the stack in the DFT code, 10 runs (400 atoms): 279 to 540 s each on 16 vCPUs (AMD EPYC, Intel Xeon)."]}